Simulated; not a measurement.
{"formula": "PbGaNpCl6", "space_group": "P-31c", "property": "Mössbauer parameters", "of": {"nucleus": "237Np"}, "method": {"name": "r²SCAN", "program": "dft", "known_error": "In our tests its isomer shifts missed 6 measured ones by 6 mm/s on average, of a range of 92."}, "notes": ["The parameters are for atoms at rest. They are calculated with harder PAW data than usual. Velocities are for the γ ray of 59.54 keV. They are calculated without the U, on the structure and in the magnetic order that r²SCAN+U gave. The coupling is eQVzz, for the ground level's tabulated quadrupole moment Q of +3886 mb (Stone, IAEA, INDC(NDS)-0833, 2021).", "The isomer shift is against NpAl₂, from the density at the nucleus by a straight line that is fitted to the measured shifts of 6 sites. So few sites, of which only one is in a metal, make the known error itself unsure. The one of Np(VI) was missed by 16 mm/s when it was left out of the fit. We haven't compared this nucleus's calculated couplings with measured ones.", "Spin–orbit coupling is left out, which can move the gradients at and beside Pb and Np. In our tests it moved some heavy elements' by next to nothing, and Bi's in Bi₂Se₃ by over half.", "The gradients are those of the magnetic state, whose order, uneven filling of the orbitals or slight distortion can give a site a gradient or an asymmetry that the structure's symmetry forbids.", "The remaining notes are on the crystal's structure and ground state.", "The ground state's moments on neptunium are the spins alone, without the orbital moments that spin–orbit coupling brings. The real moments on neptunium, and their order, may be quite different, or they may vanish.", "With spin–orbit coupling a gap in r²SCAN+U is usually too narrow, so it needn't be nearer the real one than the gap without.", "r²SCAN+U can choose the wrong magnetic order, or give one to a crystal that really has none."], "caution": "The crystal's structure or ground state is in some doubt; see the notes after the results.", "values": {"sites": {"Np": {"isomer_shift_mm_per_s": 29, "quadrupole_coupling_mm_per_s": null}}}, "structure": {"cell": {"a": 7.328, "c": 12.612}, "sites": [["Pb", "2c", "1/3", "2/3", 0.25], ["Ga", "2b", 0, 0, 0], ["Np", "2d", "2/3", "1/3", 0.25], ["Cl", "12i", 0.0148, 0.3618, 0.6269]], "relaxed_in": "r²SCAN+U (U = 1 eV on Np)", "starting_structure": "a calculated one from the Alexandria database"}, "ground_state": {"method": "r²SCAN+U", "program": "dft", "energy_above_hull_meV_per_atom": 106, "magnetic_order": "ferromagnetic", "kind_of_order_is_decided_in_this_method": false}, "notes_on_the_results": {"notes": ["At Np the calculation gives a quadrupole coupling eQVzz of +2.41 mm/s, from Vzz = +1.23 along c and η = 0, with Vzz in 10²¹ V/m².", "No quadrupole coupling is given as a value, since the f shell may be partly filled, and this calculation can't be relied on for which of its orbitals are filled.", "No hyperfine field is given, since at Np it usually comes mostly from the 5f electrons' orbital moment, which needs spin–orbit coupling.", "The remaining notes are on the crystal's structure and ground state.", "The magnetic order is undecided, since the lowest states are too close to rank with confidence. The spins lie 7.3 Å or more apart and hardly couple, so they would be paramagnetic at all but the lowest temperatures.", "The gap depends on the order: in r²SCAN+U and on the same k-points, another state, with opposed spins and no net moment, has a gap that is 0.07 eV wider.", "The electrons with a U may settle in several states, and this is the lowest that a search found in this cell."]}, "run_times": {"this_property": ["r²SCAN single point (18 atoms, 32 k-points, spin-polarised): 95 s on 4 vCPUs (Intel Xeon).", "r²SCAN single point (18 atoms, 75 k-points, spin-polarised): 58 s on 16 vCPUs (Intel Xeon).", "r²SCAN single point with electric field gradients (18 atoms, 75 k-points, spin-polarised, 800 eV cutoff): 1.9 min on 16 vCPUs (Intel Xeon).", "Together these used 53 vCPU-minutes."]}}